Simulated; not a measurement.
{"material": "amorphous Ge₃₈As₂₈Se₃₄", "nominal_atomic_percent": {"As": 28.0, "Ge": 38.0, "Se": 34.0}, "how_its_cells_were_made": "A learned potential (a NEP) cooled 6 melts of about 100 atoms (starting temperature 1200 K) at 0.7 K/ps, under 0.3 GPa, and another, PET-MAD, annealed them. VASP, in r²SCAN+rVV10 without spin, then relaxed each glass's atoms and volume at 0 K. The melts were cooled under a load, which was chosen to bring six trial glasses near their measured densities. So fast a quench leaves more disorder than a real glass has, and the composition may really crystallise or unmix.", "cell": "Number 3 of 6. One cell's values scatter about the glass's.", "atoms_in_the_cell": {"As": 28, "Ge": 38, "Se": 34}, "structure": {"method": "A learned potential's quench, last relaxed in r²SCAN+rVV10 by our DFT code.", "cubic_cell_side_angstrom": 13.792, "positions_angstrom": {"As": [[12.52, 11.37, 12.92], [6.46, 4.49, 5.86], [6.83, 11.75, 0.68], [6.76, 12.15, 12.07], [1.3, 6.92, 7.6], [12.64, 3.29, 8.04], [6.38, 1.56, 10.1], [9.1, 9.44, 12.45], [3.62, 6.68, 3.92], [7.89, 11.04, 8.47], [7.51, 7.65, 3.55], [8.75, 5.07, 6.52], [10.39, 13.36, 2.02], [0.88, 1.8, 12.95], [12.69, 6.37, 7.3], [7.37, 0.36, 0.85], [1.9, 9.45, 11.93], [2.98, 0.3, 10.61], [13.56, 12.67, 11.1], [11.5, 1.49, 9.35], [4.13, 10.5, 11.49], [1.69, 13.27, 12.53], [0.02, 3.91, 10.06], [6.82, 10.51, 4.9], [4.45, 11.65, 1.36], [9.48, 11.04, 2.18], [12.41, 9.13, 9.85], [8.72, 12.01, 4.37]], "Ge": [[7.6, 0.19, 3.26], [12.06, 1.84, 12.66], [12.79, 13.31, 5.43], [7.41, 10.15, 10.72], [4.15, 4.98, 0.46], [7.63, 6.29, 8.33], [12.38, 12.43, 3.15], [5.03, 1.17, 0.29], [5.14, 0.26, 11.76], [7.03, 13.36, 8.73], [12.05, 8.73, 7.35], [0.2, 1.45, 1.44], [11.52, 6.89, 3.86], [0.61, 10.55, 10.17], [3.72, 1.28, 2.55], [0.56, 4.06, 4.79], [8.46, 1.95, 11.35], [3.55, 11.98, 9.52], [13.72, 7.95, 4.37], [1.9, 4.86, 8.86], [7.5, 5.46, 12.15], [0.78, 2.44, 6.7], [3.05, 8.98, 3.28], [9.34, 7.16, 5.14], [5.06, 11.71, 3.77], [5.68, 10.5, 7.22], [1.56, 6.3, 5.25], [13.0, 6.36, 9.99], [1.35, 7.08, 11.36], [10.94, 10.57, 11.22], [9.06, 13.44, 12.17], [5.8, 6.75, 5.18], [10.47, 0.46, 7.37], [12.91, 4.72, 1.67], [7.0, 3.84, 3.61], [9.31, 7.13, 11.58], [12.72, 7.77, 13.49], [11.18, 13.35, 13.47]], "Se": [[4.51, 9.25, 1.42], [5.35, 0.3, 4.29], [12.03, 4.51, 4.12], [4.69, 3.12, 12.74], [13.62, 9.79, 5.89], [11.1, 6.77, 1.5], [6.6, 4.89, 9.97], [5.84, 7.69, 7.4], [3.04, 10.9, 4.71], [4.83, 13.05, 7.7], [1.88, 10.96, 8.2], [9.86, 9.16, 6.38], [4.79, 3.57, 2.73], [11.7, 12.2, 7.22], [11.66, 10.19, 2.84], [1.26, 0.27, 5.82], [8.22, 5.53, 2.52], [3.27, 5.83, 10.59], [8.14, 0.65, 6.89], [5.95, 6.52, 13.59], [0.61, 12.95, 2.0], [11.76, 2.34, 1.39], [10.09, 12.59, 10.14], [9.27, 7.7, 9.28], [8.71, 2.24, 3.68], [8.39, 3.47, 13.18], [0.84, 8.98, 2.4], [9.73, 3.08, 9.65], [0.86, 6.19, 13.56], [1.4, 3.3, 2.64], [11.41, 6.02, 12.0], [5.51, 8.71, 10.72], [11.42, 1.47, 5.38], [2.92, 3.14, 7.54]]}}, "density": {"method": "The volume that VASP's r²SCAN+rVV10 gave after the learned potential's quench.", "known_error": "It was about 4% under the measured density in 32 chalcogenide glasses and films.", "g_per_cm3": 4.77}, "thermal_conductivity": {"method": "Calculated by the harmonic theory of Allen and Feldman, in r²SCAN+rVV10 without spin, by our plane-wave PAW DFT code. That relaxed the cell's atoms again at its volume, to 0.003 eV/Å, and found its force constants by perturbation theory, at 300 eV and Γ. They were interpolated to 4×4×4 wavevectors. The long-ranged forces of the Born charges are left out in this cell, where the filled and empty levels at that k-point, which may be a defect's, lie within 0.5 eV, and the levels there are smeared by 0.05 eV. A mode's diffusivity sums its couplings to the others by the heat flux, and we gave that sum's delta function a Gaussian's standard deviation of 0.47 meV, which is four spacings of the lower half of the modes. The modes have Bose–Einstein statistics, and the structure is frozen at every temperature. Anharmonicity, the long free paths of sound waves, any electrons' heat and a film's interfaces are left out.", "known_error": "It usually reads low, and it failed its check on changes. For about 35 chalcogenide glasses and films at room temperature, it gave a median of about 0.75 of the measured value, and 0.6 to 1.15 for eight in ten. Most bulk selenides read about 0.7, as did Ge₂Sb₂Te₅, the best-measured film, while one laboratory's films and two Te-rich glasses mostly read high. It followed the changes among bulk Ge–Ga–Se glasses, but among like tellurides it did worse than assuming none. Other temperatures are unchecked, and many such glasses soften or crystallise below 600 K.", "at_300_k_w_per_m_k": 0.2, "along_x_y_and_z_at_300_k_w_per_m_k": [0.202, 0.194, 0.205], "by_temperature_w_per_m_k": {"100 K": 0.177, "150 K": 0.19, "200 K": 0.196, "250 K": 0.199, "300 K": 0.2, "400 K": 0.202, "500 K": 0.203, "600 K": 0.203}}, "run_times": ["r²SCAN+rVV10 relaxation, perturbation theory and Allen–Feldman sums in our DFT code (100 atoms): 881 s on 16 vCPUs (AMD EPYC)."]}